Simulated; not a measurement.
{"formula": "Na4NdHo3Te8", "space_group": "R-3m", "property": "band gap", "method": {"name": "HSE06, without phonons or spin–orbit coupling, but for the values that name the coupling", "program": "our DFT code", "known_error": "In our tests on six semiconductors with 4f electrons in the core, HSE06's gap was narrower than the measured one, mostly an edge of absorption, by 0.35 eV on average and by up to 0.6."}, "notes": ["Whether the gap is direct is left open, since the calculated cell is nearly 4 copies of a smaller one, whose bands it folds together.", "Real 4f levels can lie within the gap, and absorb light below it.", "The remaining notes are on the crystal's structure and ground state.", "Nd and Ho are calculated as trivalent, with their 4f electrons held in the core, so those moments and levels are left out. Their PAW files are pslibrary's, regenerated with an added f projector that was set by agreement with VASP.", "The ground state's values with spin–orbit coupling are our DFT code's without it, plus the changes that VASP finds in r²SCAN, since our DFT code can't add it with our PAW files that hold 4f electrons in the core."], "caution": "The crystal's structure or ground state is in some doubt; see the notes after the results.", "values": {"band_gap_eV": 1.75, "gap_type": null, "least_direct_gap_eV": null, "band_gap_with_spin_orbit_eV": 1.44}, "structure": {"cell": {"a": 8.815, "c": 22.284}, "sites": [["Na", "3a", 0, 0, 0], ["Na", "9e", 0.5, 0, 0], ["Nd", "3b", 0, 0, 0.5], ["Ho", "9d", 0.5, 0, 0.5], ["Te", "6c", 0, 0, 0.2443], ["Te", "18h", 0.1628, 0.8372, 0.0875]], "relaxed_in": "r²SCAN+rVV10", "starting_structure": "a calculated one from the Alexandria database"}, "ground_state": {"method": "r²SCAN+rVV10", "program": "our DFT code", "energy_above_hull_meV_per_atom": 3, "band_gap_eV": 1.42, "band_gap_with_spin_orbit_eV": 1.11, "magnetic_order_without_4f_moments": "none"}, "notes_on_the_results": {"notes": ["The gap with spin–orbit coupling is HSE06's, less the 0.31 eV that the coupling takes from the gap in VASP's r²SCAN on this structure. That is only an estimate, and may be too wide, since VASP's band edges weren't searched for. The coupling can't be added in our DFT code, since our PAW files with 4f electrons in the core are only scalar-relativistic.", "The remaining notes are on the crystal's structure and ground state.", "The ground state's band edges weren't searched for again with spin–orbit coupling, so its gap with that may be too wide."]}, "run_times": {"this_property": ["Our DFT code, HSE06 single point with band energies (16 atoms, 3×3×3 k-mesh, bands at 2 k-points): 3.1 min on 16 vCPUs (Intel Xeon)."]}}